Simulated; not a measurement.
{"formula": "CaMg2Bi2", "space_group": "P-3m1", "property": "relaxed structure and ground state", "method": {"name": "MS2", "program": "VASP 6.6.1", "in_general": "The crystal is relaxed with density functional theory in VASP, a plane-wave PAW code, using MS2, a meta-GGA functional, with spin. DFT starts from a learned potential's guess (PET-MAD or PET-OMat) where that lies near the starting structure, and from the starting structure too where the guess goes far. A few collinear magnetic orders are tried wherever a moment survives, and the relaxation keeps the starting symmetry unless such an order lowers it. All this is at 0 K, for perfectly ordered crystals, without zero-point energy, spin–orbit coupling, a Hubbard U or long-range dispersion forces. VASP gives the energies, forces and stresses, and our own optimiser moves the atoms and the cell, with the stress corrected for the finite cutoff. In our tests, runs on one structure settled in states up to 0.17 eV per atom apart, and volumes were up to 8% too small.", "caveats": ["Spin–orbit coupling, which is left out, may narrow or close this gap. In our tests on 266 insulators with bismuth, pooled over methods from PBE and r²SCAN to hybrids and G₀W₀, it took 0.45 eV off the gap in the median, and up to 1.7."]}, "structure": {"cell": {"a": 4.75, "c": 7.63}, "sites": [["Ca", "1a", 0, 0, 0], ["Mg", "2d", "1/3", "2/3", 0.371], ["Bi", "2d", "1/3", "2/3", 0.7607]], "relaxed_in": "MS2", "starting_structure": "a measured one from the Crystallography Open Database", "before_relaxation": {"space_group": "P-3m1", "cell": {"a": 4.724, "c": 7.651}, "sites": [["Ca", "1a", 0, 0, 0], ["Mg", "2d", "1/3", "2/3", 0.3699], ["Bi", "2d", "1/3", "2/3", 0.7587]]}}, "values": {"volume_Å3_per_atom": 29.81, "density_g_per_cm3": 5.64, "formation_energy_eV_per_atom": -0.552, "band_gap_eV": 0.58, "least_direct_gap_eV": 0.58, "magnetic_order": "none"}, "measured": ["Measured at 173 K: a = 4.724 Å and c = 7.651 Å (May et al., Inorganic Chemistry, 2011; COD 4326718). The relaxed volume is 0.8% larger. In the measured cell, the relaxed fractional coordinates put every atom within 0.02 Å of its measured place."], "notes_on_the_results": {"notes": ["Relaxed CaMg₂Bi₂: space group P-3m1, 5 atoms in the primitive cell, 29.81 Å³ per atom, 5.64 g/cm³", "Neighbours: Ca has 6 Bi at 3.29 Å [octahedron]. Mg has 4 Bi (3 at 2.92 and 1 at 2.97 Å) and 3 Mg at 3.38 Å. Bi has 4 Mg (3 at 2.92 and 1 at 2.97 Å) and 3 Ca at 3.29 Å. The shortest Ca–Mg distance is 3.94 Å.", "Formation energy: −0.552 eV per atom, from fcc Ca (space group Fm-3m), hcp Mg (space group P6_3/mmc) and rhombohedral Bi (space group R-3m).", "Magnetism: no moments survive from a start with parallel spins.", "Band gap (MS2): 0.58 eV, direct, at Γ. Spin–orbit coupling, which is left out, may narrow or close this gap. In our tests on 266 insulators with bismuth, pooled over methods from PBE and r²SCAN to hybrids and G₀W₀, it took 0.45 eV off the gap in the median, and up to 1.7."]}, "run_times": {"this_calculation": ["VASP, MS2 single point, 2 runs (5 atoms): 55 s (36 k-points, spin-polarised, light settings) and 1.8 min (196 k-points) on 4 vCPUs.", "The learned potential PET-OMat, finite-difference Hessian to precondition DFT's relaxation (5 atoms): 11 s on 4 vCPUs (AMD EPYC).", "VASP, MS2 relaxation (5 atoms, 75 k-points, 3 steps): 3.3 min on 4 vCPUs (AMD EPYC).", "VASP, MS2 single point with band energies (5 atoms, 196 k-points, bands at 155 k-points): 9.7 min on 4 vCPUs (AMD EPYC).", "Together these used 63 vCPU-minutes."]}}